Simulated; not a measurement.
{"formula": "Ba6Y3Cu9O20", "space_group": "P-1", "property": "magnetic ground state among collinear orders", "method": {"name": "r²SCAN", "program": "dft", "known_error": "On oxides and halides that come out as metals without a U in our tests, it told rightly whether a magnet has a net moment or is an antiferromagnet in 25 of 44, and gave moments to 32 of 38 that have no magnetic order. Its competing phases and elements may have used any of our builds. Put on one zero, their energies agreed within 0.13 meV per atom in nine of ten, but about one magnetic run in fifty ended in another state."}, "notes": ["The moments are spins alone, and a site's is that within a sphere whose radius is about 0.4 of its atom's shortest bond.", "A label such as Cu1 counts that element's sites, in the structure's order.", "The polarisation is averaged over about 0.1 eV.", "r²SCAN binds monovalent Cu in oxides too weakly against divalent Cu and the metal, by about 0.1 eV for each Cu atom in our test against measurement. So it makes Cu₂O unstable against CuO and Cu, though the real one is stable.", "Without a U, r²SCAN can turn an insulating oxide or halide with moments into a metal.", "r²SCAN can give a metal moments that are too large, or that the real one lacks, and can choose the wrong order."], "caution": "Some of these results are doubtful; see the notes after them.", "structure": {"cell": {"a": 5.458, "b": 8.583, "c": 12.36, "alpha": 74.02, "beta": 77.49, "gamma": 72.55}, "sites": [["Ba", "2i", 0.1105, 0.1085, 0.6913], ["Ba", "2i", 0.238, 0.2365, 0.308], ["Ba", "2i", 0.4385, 0.4384, 0.6843], ["Y", "1a", 0, 0, 0], ["Y", "2i", 0.334, 0.334, 0.9982], ["Cu", "1g", 0, 0.5, 0.5], ["Cu", "2i", 0.12, 0.62, 0.1399], ["Cu", "2i", 0.2103, 0.7129, 0.8627], ["Cu", "2i", 0.3548, 0.8222, 0.5002], ["Cu", "2i", 0.452, 0.9549, 0.1376], ["O", "2i", 0.0396, 0.5402, 0.8791], ["O", "2i", 0.053, 0.5527, 0.3419], ["O", "2i", 0.1271, 0.1271, 0.1196], ["O", "2i", 0.2097, 0.2072, 0.8762], ["O", "2i", 0.2573, 0.7926, 0.6516], ["O", "2i", 0.2919, 0.7931, 0.1211], ["O", "2i", 0.3225, 0.3345, 0.5001], ["O", "2i", 0.3575, 0.8942, 0.3489], ["O", "2i", 0.3734, 0.8738, 0.8788], ["O", "2i", 0.4606, 0.4583, 0.1224]], "relaxed_in": "r²SCAN", "starting_structure": "a calculated one from the Materials Project"}, "values": {"magnetic_order": "ferrimagnetic", "kind_of_order_is_decided_in_this_method": true, "net_moment_μB_per_formula_unit": 0.17, "magnetisation_T": 0.004, "site_moments_μB": {"Cu1": -0.03, "Cu2": [0.48, -0.48], "Cu3": [0.47, -0.47], "Cu4": 0.05, "Cu5": [0.47, -0.47]}, "spin_polarisation_at_fermi_level_percent": 43, "list_of_orders": [{"order": "the ground state's order (spins opposed in all of the Cu5–Cu5 pairs at 3.33 Å, all of the Cu2–Cu3 pairs at 3.34 Å, all at 3.80 Å, all of the Cu2–Cu5 pairs at 3.81 Å and all of the Cu3–Cu5 pairs at 3.83 Å)", "energy_meV_per_magnetic_atom": -10.7}, {"order": "spins opposed in none of the Cu5–Cu5 pairs at 3.33 Å, all of the Cu2–Cu3 pairs at 3.34 Å, all at 3.80 Å, all of the Cu2–Cu5 pairs at 3.81 Å, none of the Cu3–Cu5 pairs at 3.83 Å and none of the Cu3–Cu4 pairs at 4.21 Å", "energy_meV_per_magnetic_atom": -0.4}, {"order": "spins opposed in none of the Cu5–Cu5 pairs at 3.33 Å, all of the Cu2–Cu3 pairs at 3.34 Å, all at 3.80 Å, all of the Cu2–Cu5 pairs at 3.81 Å, none of the Cu3–Cu5 pairs at 3.83 Å and all of the Cu3–Cu4 pairs at 4.21 Å", "energy_meV_per_magnetic_atom": 0}]}, "ground_state": {"method": "r²SCAN", "program": "dft", "energy_above_hull_meV_per_atom": 12}, "notes_on_the_results": {"notes": ["By their coarse meshes of k-points, the list's energies can be several meV off.", "Another structure of this formula, one from OQMD in space group Pmmm, lies 7 meV per atom below the crystal.", "Spins are opposed in all of the Cu5–Cu5 pairs at 3.23 Å and in all of the Cu2–Cu3 pairs at 3.26 Å. The pairs that O bridges at over 140° are Cu–O–Cu at 3.82 to 3.91 Å (168 to 170°), all opposed.", "This is the lowest state found from 17 collinear starts. The list's distances and energies, per magnetic atom, are from rougher runs with fewer k-points, on the structure relaxed from parallel spins. With the two compared states relaxed and with the full k-points, this state lies 18.5 meV per magnetic atom below the state that parallel spins led to. Some spins of a parallel start turned over by themselves, so there is no relaxed parallel state to compare with. The list leaves out further states, from +0.1 up. The atoms that count as magnetic here are 2/3 of the Cu."]}}